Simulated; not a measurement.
{"formula": "FeIr2", "space_group": "P-3m1", "property": "orbital make-up of the electronic states", "method": {"name": "r²SCAN, with Löwdin's projections of the states", "program": "our DFT code", "known_error": "In our tests on 61 crystals, our DFT code and VASP agreed within 0.05 eV on a centre and 1 point on a share nine times in ten, but another choice of orbitals often changes a share by 10 to 60% of itself, and typically moves a centre by 0.1 eV, or by 0.3 for an early metal's d and 0.7 for a metal's p."}, "notes": ["Our DFT code projects the states on free atoms' orbitals, made orthogonal by Löwdin's method, and our own script averages over energy, so counts and shares are approximate.", "A shell's centre is the mean energy of the middle 80% of its filled states, over all its element's atoms, and its marks are the means around their 10% and 90% points. Its count includes its share of the bonds, so a formally empty shell has one too.", "Energies are from the Fermi level, and states are counted down to −12 eV. A shell may have gaps between its marks, so its centre is a mean and needn't be a level. Weight in a distant band can pull a mark far out, and the centre too.", "Densities of states are of both spins, and are converged to about 5%, except beside narrow peaks and in dips. Those at the Fermi level are averaged over about 0.1 eV, so beside a steep edge they take in its tail.", "The rest of the states lies in shells that aren't named, such as most elements' outer s, or in no orbital, as between the atoms. Most metals' empty p shells aren't projected on, so their neighbours' counts and shares take in part of that weight.", "These states are calculated without spin–orbit coupling, which would split Ir 5d.", "The remaining notes are on the crystal's structure and ground state.", "r²SCAN puts the magnetic metals Cr, Fe and Co too low in energy beside many of their compounds, so one that has been made can seem unstable, most of all where that element is among its competing phases.", "r²SCAN can give a metal moments that are too large, or that the real one lacks, and can choose the wrong order."], "caution": "The crystal's structure or ground state is in some doubt; see the notes after the results.", "values": {"filled_shells": {"Fe 3d": {"electrons_per_atom": 6.6, "centre_eV": -3.2, "lower_mark_eV": -5.4, "upper_mark_eV": -0.8}, "Ir 5d": {"electrons_per_atom": 7.9, "centre_eV": -3.62, "lower_mark_eV": -6.5, "upper_mark_eV": -0.8}}, "states_at_the_fermi_level_per_eV_per_atom": 1.1, "mean_states_per_eV_per_atom_in_ranges_from_the_fermi_level": {"−1.5 to 0 eV": 1.06, "−0.3 to 0 eV": 1.07, "0 to 0.3 eV": 0.95, "0 to 1.5 eV": 0.86}, "shares_at_the_fermi_level_percent": {"Ir 5d": 64, "Fe 3d": 30, "the rest": 6}, "states_at_the_fermi_level_per_eV_per_atom_of_its_element": {"Fe 3d": 0.98, "Ir 5d": 1.06}}, "structure": {"cell": {"a": 2.701, "c": 6.473}, "sites": [["Fe", "1a", 0, 0, 0], ["Ir", "2d", "1/3", "2/3", 0.322]], "relaxed_in": "r²SCAN", "starting_structure": "a calculated one from the Alexandria database"}, "ground_state": {"method": "r²SCAN", "program": "our DFT code", "energy_above_hull_meV_per_atom": 95, "magnetic_order": "antiferromagnetic", "kind_of_order_is_decided_in_this_method": false}, "notes_on_the_results": {"notes": ["Within 1.5 eV of the Fermi level the density of states, per eV and atom and averaged over about 0.1 eV, is highest (1.45) at the upper end of that range. Within 1.5 eV of the Fermi level it is lowest (0.59) at +0.85 eV.", "The remaining notes are on the crystal's structure and ground state.", "Another structure of this formula, one from Alexandria in space group C2/m, lies 45 meV per atom below the crystal.", "The magnetic order is undecided, since the lowest states are too close to rank with confidence."]}, "run_times": {"this_property": ["Our DFT code, r²SCAN single point with density of states (6 atoms, 675 k-points, 3,920-point k-mesh for the density of states, spin-polarised): 17 s on 16 vCPUs (AMD EPYC)."]}}